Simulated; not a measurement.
{"formula": "TlGaCr2O8", "space_group": "P-3m1", "property": "effective masses", "method": {"name": "r²SCAN without spin–orbit coupling or phonons, as the bare bands' conductivity masses, averaged over each edge's carriers at 300 K", "program": "The DFT code and BoltzTraP2 26.3.1"}, "notes": ["A carrier's mass is the harmonic mean over directions.", "The distance to the next band is the least at one k-point, among the states within 0.1 eV of the edge.", "The remaining notes are on the crystal's structure and ground state.", "In a chromate or an alkali metal's vanadate, the gap in r²SCAN can be too wide, as four were by 15 to 23% in our tests."], "caution": "Some of these results are doubtful; see the notes after them.", "values": {"electron_mass_mₑ": 5.1, "electron_masses_by_direction_mₑ": {"in the ab plane": 5.0, "along c": 5.3}, "electron_density_of_states_mass_mₑ": 20, "effective_density_of_conduction_states_at_300_K_per_cm3": 2.2e+21, "conduction_bottom_at": "L", "distance_to_the_next_conduction_band_eV": 0.0, "hole_mass_mₑ": 2.6, "hole_masses_by_direction_mₑ": {"in the ab plane": 1.8, "along c": 23}, "hole_density_of_states_mass_mₑ": 4.8, "effective_density_of_valence_states_at_300_K_per_cm3": 2.6e+20, "valence_top_at": "Γ", "distance_to_the_next_valence_band_eV": 0.08}, "structure": {"cell": {"a": 5.404, "c": 7.384}, "sites": [["Tl", "1a", 0, 0, 0], ["Ga", "1b", 0, 0, 0.5], ["Cr", "2d", "1/3", "2/3", 0.2713], ["O", "2d", "1/3", "2/3", 0.0547], ["O", "6i", 0.1658, 0.8342, 0.3411]], "relaxed_in": "r²SCAN", "starting_structure": "a calculated one from the Alexandria database"}, "ground_state": {"method": "r²SCAN", "program": "dft", "energy_above_hull_meV_per_atom": 13, "magnetic_order": "none"}, "notes_on_the_results": {"notes": ["The remaining notes are on the crystal's structure and ground state.", "The crystal lies 13 meV per atom above another structure of this formula, one from our own calculations in space group C2/m."], "on_the_method": {"known_error": "We have no test on bands as narrow as its electrons', whose masses depend strongly on the functional, and whose real carriers often hop as small polarons, while in our tests the holes' masses of nine semiconductors were 13% off HSE06's."}}, "run_times": {"this_property": ["r²SCAN single point with band energies, 2 runs (12 atoms, 75 k-points): 7 s (bands at 2 k-points) and 8 s (bands at 38 k-points) on 4 vCPUs (Intel Xeon).", "r²SCAN single point with band energies, 4 runs (12 atoms, 75 k-points): from 8 s (bands at 260 k-points) to 11 s (bands at 320 k-points) on 16 vCPUs (Intel Xeon), summing to 38 s.", "BoltzTraP2, band interpolation and Boltzmann transport (12 atoms, 9 bands, 491 irreducible k-points): 7 s on 4 vCPUs (AMD EPYC).", "Together these used 12 vCPU-minutes."]}}